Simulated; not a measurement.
{"formula": "BN", "space_group": "P6_3/mmc", "property": "point defect", "of": {"defect": "Fe on B's site"}, "method": {"name": "r²SCAN+rVV10 supercell at one k-point, searched from several starting structures in PBEsol, corrected for its size, and set against HSE06's band edges", "program": "VASP 6.6.1, with our DFT code for the band edges and the permittivity, and pydefect 0.10.1 for the correction", "known_error": "Twenty-nine levels of Ti to Cu, nearly all in tetrahedral semiconductors, were 0.2 eV from measured ones on average, but both in gaps of over 3.5 eV were 0.8 too high; formation energies were 0.5 eV off for Schottky and Frenkel pairs, nearly all in halides, and a like calculation of neutral oxygen vacancies was 0.8 eV off. This method failed a later check on 3d metals on a host atom's site, though it would have passed without the cases in Ge. It missed 8 of 35 measured levels, and we allowed at most a fifth. With each missed one put at a band edge, it was off by 19% of the gap on average, and a guess of mid-gap by 23%. That leaves out 10 more, which it hadn't been run for. Of the 19 in hosts other than Ge it missed 1, and was off by 10%, against that guess's 24%."}, "notes": ["Charges from +3 to −3 were calculated, in a supercell of 96 atoms whose images lie 9.9 Å apart. There, at one mean-value k-point, away from Γ, VASP relaxed 37 defect structures with PBEsol, and then, with r²SCAN+rVV10, the best at each charge that the defect held. A relaxation stops, often at its first step in the second functional, once it is predicted to gain under 4 meV more in the first or 8 meV in the second, and that gain is counted. One that runs out of steps may have up to 50 meV left. The size correction (after Kumagai and Oba) uses a static permittivity of 3.2 to 6.3 by axis.", "The remaining notes are on the crystal's structure and ground state.", "The gap in r²SCAN+rVV10 is typically 20 to 30% too narrow, by our tests."], "caution": "Some of these results are doubtful; see the notes after them.", "structure": {"cell": {"a": 2.501, "c": 6.526}, "sites": [["B", "2c", "1/3", "2/3", 0.25], ["N", "2d", "1/3", "2/3", 0.75]], "relaxed_in": "r²SCAN+rVV10", "starting_structure": "a measured one from the Crystallography Open Database"}, "values": {"host_band_gap_eV": 5.52, "stable_charges": [1, 0, -1, -2], "transition_levels": [{"charges": "+1/0", "above_valence_band_eV": 1.24, "below_conduction_band_eV": 4.28}, {"charges": "0/-1", "above_valence_band_eV": 3.73, "below_conduction_band_eV": 1.78}, {"charges": "-1/-2", "above_valence_band_eV": 4.92, "below_conduction_band_eV": 0.6}], "formation_energy_with_fermi_level_at_valence_band_top_eV": {"+2": 3.07, "+1": 2.98, "0": 4.22, "-1": 7.95, "-2": 12.88}, "formation_energy_with_fermi_level_in_mid_gap_eV": 4.22, "growth_for_these_energies": {"favours_the_defect": "most", "chemical_potentials_from_elements_at_0_K_eV": {"Fe": 0.0, "B": -1.79}, "in_equilibrium_with": ["elemental Fe", "N₂ gas at 1000 K and 1 bar"]}, "unpaired_electrons": {"+1": null, "0": 5, "-1": 4, "-2": 3}, "capture_of_a_carrier": {"charge_before": -1, "captures": "hole", "zero_phonon_line_eV": 3.73, "relaxation_energy_eV": 0.51, "mean_phonon_energy_meV": 105, "huang_rhys_factor": null, "classical_barrier_to_nonradiative_capture_eV": 5.08, "emission_peak_if_radiative_eV": 3.22, "emission_width_at_300_K_eV": 0.55}}, "ground_state": {"method": "r²SCAN+rVV10", "program": "our DFT code", "energy_above_hull_meV_per_atom": 0, "magnetic_order": "none"}, "notes_on_the_results": {"notes": ["Aligned by the mean electrostatic potential, HSE06's valence-band top lies 0.54 eV below r²SCAN+rVV10's, and its conduction-band bottom 0.23 eV above r²SCAN+rVV10's, whose gap is 4.76 eV with the supercell's settings. Unless it is said below, a deep level stays put while those edges move, so its depth changes by that edge's shift.", "With r²SCAN+rVV10, VASP also ran the states that are stable or nearly so in a larger supercell, of 200 atoms whose images lie 12.5 Å apart, but not every run there finished and came to rest. So they all keep the first cell's energies.", "At a charge of −1, with four unpaired electrons and 88% of the atoms' spin on one Fe, it has 4 N at 1.88 to 2.13 Å, where B had 3 N at 1.44 Å, and lies 1.3 Å off the site. At a charge of −2, with three unpaired electrons and 88% of the atoms' spin on one Fe, it has 4 N at 1.92 to 2.08 Å and 3 B at 2.29 to 2.33 Å, where B had 3 N at 1.44 Å, and lies 1.5 Å off the site. At a charge of 0, with five unpaired electrons and 83% of the atoms' spin on one Fe, it has 4 N at 1.84 to 2.18 Å, where B had 3 N at 1.44 Å, and lies 1.1 Å off the site. At a charge of +1, with two unpaired electrons and 91% of the atoms' spin on one Fe, it has 4 N at 1.76 to 2.14 Å, where B had 3 N at 1.44 Å, and lies 1.0 Å off the site.", "At a charge of −1 the defect can capture a hole from the valence-band top, which frees 3.73 eV. The atoms then move, by 1.9 amu^½ Å in mass-weighted distance, and give 0.51 eV to phonons, so the emission peaks at 3.22 eV. Of that relaxation, 0.13 eV is the correction for the cell's size, mostly for the ions' polarisation beyond it. The motion and its forces are only those within the cell. By the forces that set off that motion, the phonons' mean energy is 105 meV, and so the Huang–Rhys factor is 4.9. That makes the band 0.54 eV wide at half its height in the cold, and 0.55 eV at 300 K. The two states' parabolas cross 5.1 eV up, which is the classical barrier to capture without light. Any error in HSE06's gap passes into these energies. Stiff modes rule the phonons' mean energy, and far softer ones the atoms' motion, so that Huang–Rhys factor can't be trusted. This isn't the light of a transition within Fe's own d or f shells, which wasn't calculated. In our tests in GaN, this method's emission peaks were 0.15 to 0.9 eV too low.", "At a charge of −2 at least one starting structure didn't settle, or rearranged the whole cell, and is left out. Where Fe has a partly filled d or f shell, its levels are less sure, since r²SCAN misplaces such a shell. The spin isn't settled, since with four unpaired electrons the charge of +1 lies only about 0.09 eV higher than with two.", "With the Fermi level at the valence-band top, the formation energy is 19.71 eV at a charge of −3. By these runs that charge is never stable, and in a larger cell the defect may not keep it.", "N₂ is taken as no richer than at 1000 K and 1 bar, and all else is at 0 K. The supercell's shape and volume were held, and the strain around this Fe reaches its images, so the formation energies may be too high or too low.", "The size correction reaches 1.6 eV, so the energy at a charge of +2 is less sure. Only the nearest neighbours are listed, so longer bonds may be left out. HSE06 often makes so wide a gap too narrow, by a few tenths of an eV or, in the widest, by over 2 eV, so levels may lie further from one edge or both than is given, and one just inside the true gap may be missed. The edges' error also passes into the formation energies of charged states, and of those with a shallow or localised carrier.", "The functionals r²SCAN+rVV10, HSE06 and DD-RSH-CAM agree that this defect can turn positive (a donor level) or negative (an acceptor level), but not on its charges: in r²SCAN+rVV10 and HSE06 it is stable at a charge of +1, 0, −1 and −2; in DD-RSH-CAM at +2, 0, −1 and −2. A level counts here however deep it is, and needn't dope the crystal. Of the levels that can be compared, (+1/0) differs most: r²SCAN+rVV10 and HSE06 put it 22% and 11% of the way up their gaps, and differ by 11% of the gap. These results aren't independent: each hybrid starts from r²SCAN+rVV10's structures and spins and tries no other charge, and r²SCAN+rVV10 takes HSE06's band edges.", "Across a series of dopants on B's site in this crystal, r²SCAN+rVV10, HSE06 and DD-RSH-CAM mostly agree on the trend of the levels that all three give as values. Among 12 dopants, 66 pairs of those levels have the same charges and lie at least 5% of the gap apart in some functional, and all three put 54 of these pairs in the same order. That leaves out any level that one of them doesn't settle, on which they may agree less. On whether a dopant can turn positive, negative, both or neither anywhere in the gap, they agree for 9 of the 9 whose stable charges all three give."]}, "run_times": {"this_property": ["Our DFT code, r²SCAN single point, 2 runs (4 atoms): 3 s (324 k-points) and 7 s (1,350 k-points) on 4 vCPUs.", "Our DFT code, r²SCAN single point with band energies, 4 runs (4 atoms): from 2 s (720 k-points, bands at 4 k-points) to 4 s (324 k-points, bands at 140 k-points) on 4 vCPUs, summing to 12 s.", "Our DFT code, HSE06 single point with band energies (4 atoms, 192 k-points, bands at 6 k-points): 12 s on 16 vCPUs (AMD EPYC).", "Our DFT code, r²SCAN DFPT Γ-point phonons, permittivity and Born charges with their ground state (4 atoms, 324 k-points, further k-points of its own for the field's response): 8 s on 4 vCPUs (Intel Xeon 6975P-C).", "pydefect, finite-size charge corrections, 45 runs: 2 to 3 s each on 4 vCPUs (AMD EPYC), summing to 1.7 min.", "Its runs, timed or not, include those on the perfect crystal, and any on an element, but not those behind its hull of competing phases."]}}